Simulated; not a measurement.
{"formula": "W3Te2Se2S2", "space_group": "P3m1", "property": "band gap", "method": {"name": "HSE06, without phonons or spin–orbit coupling, but for the values that name the coupling", "program": "dft", "known_error": "In our tests on 27 semiconductors to which it gave under 1 eV, HSE06 missed the measured gap by 0.2 eV on average."}, "notes": ["The change that spin–orbit coupling makes to the gap is from HSE06 made self-consistent with it.", "In our tests on 16 gaps under 4 eV, HSE06 with the coupling was 0.2 eV narrower than measured on average, and it can be 1 eV narrower in an ionic crystal."], "caution": "Some of these results are doubtful; see the notes after them.", "structure": {"cell": {"a": 3.323, "c": 20.614}, "sites": [["W", "1a", 0, 0, 0], ["W", "1a", 0, 0, 0.3559], ["W", "1b", "1/3", "2/3", 0.6634], ["Te", "1b", "1/3", "2/3", 0.0916], ["Te", "1b", "1/3", "2/3", 0.9083], ["Se", "1a", 0, 0, 0.583], ["Se", "1a", 0, 0, 0.7438], ["S", "1b", "1/3", "2/3", 0.2824], ["S", "1b", "1/3", "2/3", 0.4293]], "relaxed_in": "r²SCAN+rVV10", "starting_structure": "a calculated one from the Alexandria database"}, "values": {"band_gap_eV": 0.16, "gap_type": "indirect", "valence_top_at": "L", "conduction_bottom_at": "K", "least_direct_gap_eV": 0.26, "least_direct_gap_at": "H", "band_gap_with_spin_orbit_eV": 0.0}, "ground_state": {"method": "r²SCAN+rVV10", "program": "dft", "energy_above_hull_meV_per_atom": 81, "band_gap_eV": 0.06, "band_gap_with_spin_orbit_eV": 0.0, "magnetic_order": "none"}, "notes_on_the_results": {"notes": ["With the coupling, any gap is under 0.05 eV.", "The remaining notes are on the crystal's structure and ground state.", "Spin–orbit coupling takes the ground state's density of states at the Fermi level from 0.00 to 0.04 per eV per atom."]}, "run_times": {"this_property": ["HSE06 single point with band energies, 2 runs (9 atoms, 144 k-points, bands at 3 k-points): 58 to 61 s each on 16 vCPUs (AMD EPYC).", "HSE06 single point (9 atoms, 144 k-points): 31 s on 16 vCPUs (AMD EPYC).", "HSE06+SOC single point with band energies (9 atoms, 144 k-points, bands at 2 k-points): 6.2 min on 32 vCPUs (AMD EPYC).", "Together these used 3.9 vCPU-hours."]}}